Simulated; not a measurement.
{"formula": "Cs2(O2)(OH)", "space_group": "Fmmm", "property": "orbital make-up of the electronic states", "method": {"name": "r²SCAN, with Löwdin's projections of the states", "program": "our DFT code", "known_error": "In our tests on 61 crystals, our DFT code and VASP agreed within 0.05 eV on a centre and 1 point on a share nine times in ten, but another choice of orbitals often changes a share by 10 to 60% of itself, and typically moves a centre by 0.1 eV, or by 0.3 for an early metal's d and 0.7 for a metal's p."}, "notes": ["Our DFT code projects the states on free atoms' orbitals, made orthogonal by Löwdin's method, and our own script averages over energy, so counts and shares are approximate.", "A shell's centre is the mean energy of the middle 80% of its filled states, over all its element's atoms, and its marks are the means around their 10% and 90% points. Its count includes its share of the bonds, so a formally empty shell has one too.", "What a shell has below the lowest energy that is counted, as in the 2s bands of N, O and F, is left out, so its count can be short.", "Energies are from the valence-band top, and states are counted down to −12 eV, or −17 for Cs 5p. A shell may have gaps between its marks, so its centre is a mean and needn't be a level. Weight in a distant band can pull a mark far out, and the centre too.", "The shares of the highest filled and the lowest empty state are means over any states that are degenerate with them. Those within 0.3 eV can differ, since a flatter band nearby can outweigh that state.", "The rest of the states lies in shells that aren't named, such as most elements' outer s, or in no orbital, as between the atoms. Most metals' empty p shells aren't projected on, so their neighbours' counts and shares take in part of that weight.", "The empty d shell of Cs isn't projected on, so the other atoms' shares take in part of that weight.", "These states are calculated without spin–orbit coupling, which would split Cs 5p.", "The remaining notes are on the crystal's structure and ground state.", "Where the moments lie on non-metals, the gap in r²SCAN can be far narrower than a hybrid functional's.", "r²SCAN can choose the wrong magnetic order, or give one to a crystal that really has none."], "caution": "The crystal's structure or ground state is in some doubt; see the notes after the results.", "values": {"filled_shells": {"Cs 5p": {"electrons_per_atom": 5.9, "centre_eV": -8.24, "lower_mark_eV": -9.0, "upper_mark_eV": -7.2}, "O 2p": {"electrons_per_atom": 4.6, "centre_eV": -3.48, "lower_mark_eV": -6.9, "upper_mark_eV": -0.6}, "H 1s": {"electrons_per_atom": 0.3, "centre_eV": -5.02, "lower_mark_eV": -6.1, "upper_mark_eV": -4.9}}, "shares_within_0.3_eV_of_the_valence_band_top_percent": {"O 2p": 96, "the rest": 4}, "shares_within_0.3_eV_of_the_conduction_band_bottom_percent": {"O 2p": 95, "H 1s": 1, "the rest": 5}, "shares_of_the_highest_filled_state_percent": {"O 2p": 97, "the rest": 3}, "shares_of_the_lowest_empty_state_percent": {"O 2p": 91, "H 1s": 2, "the rest": 7}}, "structure": {"cell": {"a": 8.181, "b": 9.555, "c": 12.617}, "sites": [["Cs", "8f", 0.25, 0.25, 0.25], ["Cs", "8g", 0.2168, 0, 0], ["O", "8i", 0, 0, 0.1969], ["O", "16m", 0, 0.2006, 0.447], ["H", "8i", 0, 0, 0.2733]], "relaxed_in": "r²SCAN", "starting_structure": "a calculated one from the Alexandria database"}, "ground_state": {"method": "r²SCAN", "program": "our DFT code", "energy_above_hull_meV_per_atom": 33, "magnetic_order": "antiferromagnetic"}, "notes_on_the_results": {"notes": ["The highest energy at which Cs 5p holds most of the states is −7.54 eV, and the next band begins 0.55 eV above that.", "The remaining notes are on the crystal's structure and ground state.", "The crystal's relaxation moved far from the starting structure."]}, "run_times": {"this_property": ["Our DFT code, r²SCAN single point with density of states (12 atoms, 6×6×6 k-mesh, 10×10×10 k-mesh for the density of states, spin-polarised): 51 s on 16 vCPUs (AMD EPYC)."]}}